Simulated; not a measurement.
{"formula": "CdO", "space_group": "Fm-3m", "property": "the optical frequencies, with the atoms that move in each", "method": {"name": "lattice dynamics at Γ, starting from the crystal as relaxed in rVV10", "program": "VASP 6.6.1", "run_in": "rVV10", "as_run": ["VASP calculated the vibrations at Γ from displacements in rVV10, for the relaxed crystal."], "in_general": "The harmonic frequencies at the zone centre of the primitive cell are calculated in the ground state's own method and magnetic order, for a metal or an insulator. They leave out the longitudinal shift, anharmonicity and the rest of the zone, so they can't show that a crystal is stable. Against 15 or more crystals' measurements, r²SCAN's and HSE06's highest frequency was typically 2 or 3% off, more if soft. Our DFT code gives the force constants, or VASP the forces on displaced atoms, from which our own scripts take them. The scripts impose the crystal's symmetry and the acoustic sum rule, and find the modes."}, "notes": ["VASP calculated the vibrations at Γ from displacements in rVV10, for the relaxed crystal."], "structure": {"cell": {"a": 4.783}, "sites": [["Cd", "4a", 0, 0, 0], ["O", "4b", 0.5, 0.5, 0.5]], "relaxed_in": "rVV10", "starting_structure": "a measured one from the Crystallography Open Database"}, "values": {"lowest_optical_vibration_at_Γ_in_cm⁻¹": 239, "highest_vibration_at_Γ_without_the_longitudinal_shift_in_cm⁻¹": 239}, "notes_on_the_results": {"notes": ["Optical vibrations at Γ in cm⁻¹: 239 (×3). Its kinetic energy is 88% O and 12% Cd.", "Each element's frequency in cm⁻¹, if one of its atoms moved in every primitive cell, all in step, with the other atoms held, as a root mean square over sites and directions: Cd 84 and O 223. That leaves out the forces between an atom and its own copies, the nearest 3.4 Å away, so an atom that moved alone could be far faster. The root mean square of all the frequencies at Γ, with the three acoustic ones as zero, is 169 cm⁻¹."]}, "run_times": {"this_calculation": ["VASP, rVV10 forces in one displaced cell for Γ phonons, 2 runs (2 atoms, 19×19×19 k-mesh): 46 to 77 s each on 16 vCPUs (AMD EPYC)."]}}